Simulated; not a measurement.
{"film": "amorphous In–Al–Zn oxide (In:Al:Zn = 3:1:2)", "defect": "an oxygen vacancy", "series": "Oxygen vacancies in amorphous In–Al–Zn oxide (In:Al:Zn = 3:1:2), from site to site", "method": "Plane-wave PAW DFT in our DFT code, at the one k-point (¼, ¼, ¼) and at the film's own fixed lattice. r²SCAN found the structures, with the middle of a smooth cutoff at 330 eV in the searches and then at 540 eV. HSE06, DD-PBE0 and HISS are single points at those structures, at 510 eV. DD-PBE0 has 1/ε∞ = 0.274 of exact exchange, by the film's calculated ε∞, and HISS is a double range-separated hybrid. An even number of electrons was relaxed without spin, and then tested for a lower magnetic state in r²SCAN, but in the hybrids only at saddles with a narrow gap. \"HSE06, relaxed\" is no single point, but has each structure converged again in HSE06. At each charge DFT relaxed starting structures about the site, and for a full shell that stayed there a learned potential proposed more. The lowest form at the site was taken, which needn't be the lowest in the cell. Where hops were searched, it then settled, step by step, into any lower minimum that it reaches with its electrons kept, either over less than 0.2 eV or, if that minimum is no hop away, by a way no higher than its lowest hop. Values are for the settled form unless they say otherwise. A vacancy lies at that O site of the perfect film which is left over when all O are matched to those by the least movement, so it can move while trapped electrons stay on some of the same metals. An ionised one often settles at another site, and its main level then includes that move. Annealing, which wasn't done, would let an ionised one find lower sites and the glass close up further about it, and so raise its levels. Where no other start held two electrons, some moved metals or an O by 1 to 3 Å to make room for them, and how fast such a form arises is unknown. A formation energy has the Fermi level at the conduction edge, counts O from ½O₂ and H from ½H₂ at rest, and has Kumagai and Oba's correction for a charge's images. A level (q/q′) is the Fermi level at which those charges tie. Levels are counted from the same method's conduction edge in the perfect cell, with its atoms at rest, so a negative one is in the gap and a positive one in the band. That edge is at Γ, from a 2×2×2 mesh. Electrons that spread over more than a quarter of the atoms are the band's, and give no value. Atoms' shares and charges, lengths and harmonic wavenumbers are r²SCAN's. A free energy adds the ideal gas and three modes for each atom that comes or goes, and no other change in the film's vibrations or edges. To see whether the glass itself had relaxed, each full shell's form was undone, with any missing O put back in the best of up to 25 holes. A form one hop away wasn't, and may include such a gain. It's the end of one of the lowest few hops, and others may end lower. A metal counts as bonded to O and to H within 2.65 and 2.45 Å for In, 2.35 and 2.2 Å for Al and 2.5 and 2.25 Å for Zn. A bond to O is broken or made if it passes that by 0.15 Å on both sides. Coordinates are in Å from the O, the vacant site, the H or the middle of two H.", "film's_making": "The film is modelled by 6 cubic and periodic cells of 154 atoms, with no surface and no hydrogen of their own. They're fully oxidised (In at +3, Al at +3, Zn at +2), so no cation dopes them, and they have no carriers. A learned potential cooled each from a melt, at 30 K/ps from 1,900 to 700 K, at no pressure. Its cations began mixed at random, and cells so small can't show whether they would separate. r²SCAN relaxed the cells to zero pressure, though a cube keeps a shear stress, mostly of 1 to 2 GPa, and aged them: it put a vacancy (neutral, and +2) or a proton at each O, or a hydride beside each metal atom, relaxed, undid that and relaxed again, and kept forms that were over 0.04 eV lower with no O–O or metal–metal bond. A wider search can still find lower ones. A sputtered or ALD film isn't made so, and its structure may differ.", "known_errors": "A random sample of defects was repeated, across some tens of amorphous oxides of In or Sn with various other cations. At the same structures, 34 r²SCAN levels differed in VASP by 0.03 eV, and 70 formation energies by 0.05 (root mean squares; 2 and 4% of the gap). From each method's conduction edge, 136 levels lay on average 0.53 eV higher in r²SCAN than in the RPA with G₀W₀'s edge, and 0.38 higher in HSE06 (20 and 14% of G₀W₀'s gap). DD-PBE0's and HISS's differed from the RPA's by 2 and 4% of it (root mean squares), though their gaps are 19 and 23% wider. None of those was a one-electron level, or that of a hydroxyl's own search. The following tests are of the same methods in amorphous In–Ga–Zn oxides, and not in this film. At 34 sites r²SCAN's search was repeated with twice the effort and another seed. Of their 60 forms, 49 kept their energy within 0.05 eV. Seven came out lower, by up to 0.4 eV (about 30% of r²SCAN's gap), and four higher, by up to 0.75. Forms in five compositions were relaxed again in cells eight times as large, in r²SCAN at the lower cutoff and with no new search. Some bare vacancies then gave their electrons to the band, and fell by 0.4 to 1.5 eV (30% of r²SCAN's gap or more), so the small cell can hold forms that a film wouldn't. They were all three neutral ones whose filled level lay within 0.3 eV of the conduction edge, three of 13 from there to 0.7, and seven of nine at +1 within 0.6, but none of 13 deeper forms. With electrons kept at the defect, 39 levels moved by 0.05 eV (root mean square; 4% of that gap), and 81 formation energies by 0.06, but 20 others, in which more than five atoms move over 0.5 Å, by 0.18 (15%). Where the ionised vacancy barely stays at its site, how far it settles depends on the search. ", "lab_check": "Nothing that this method gives for defects in this film has been checked against measurements. Against six measured amorphous oxides with Sn or Mg, HSE06's gaps were on average 31% too narrow, and HISS's and DD-PBE0's 12 and 15% off (root mean squares). What follows is of the same method in oxides of In, Ga and Zn alone. We found no measured thermodynamic level or formation energy of this defect in an amorphous film, so those and their trends with composition are unchecked. In crystalline ZnO, each method makes the vacancy deep, with no stable +1 charge, as is observed. Its filled level's depth there was 32% (1.0 eV) less than its absorption peak's energy in HSE06, which misses our bar of 0.8 eV, and 9 to 11% less in DD-PBE0 and HISS. With no bar set, 53 neutral vacancies' filled levels in amorphous InGaZnO₄ were compared with the mean optical depths of states in two sorts of transistor, which were put down to vacancies only by comparison with DFT. On average HSE06's were 17 and 31% too shallow, DD-PBE0's 36 and 13% too deep, and HISS's within 15%. HSE06's gap of amorphous InGaZnO₄ is 21% under measured ones, and DD-PBE0's and HISS's are 8 to 9% over.", "cell": {"atoms": "In33 Al11 Zn22 O88", "side_Å": 12.57, "film's_density_g/cm³": 5.88}, "site": "cell 3, site 127 (In2Zn2), an O that was chosen at random, apart from its cell's others", "that_O_in_the_perfect_film": {"its_metals_(and_how_many_O_each_has)": "Zn at 1.98 Å (4 O), Zn at 2.03 Å (4 O), In at 2.22 Å (6 O), In at 2.22 Å (5 O)", "Bader_charge_e": -1.28, "electron's_potential_energy_over_the_mean_at_O_eV": -0.17, "atoms_within_3.5_Å_xyz": "O 0.00 0.00 0.00; Zn -0.80 1.80 -0.24; Zn 1.53 0.53 1.22; In -1.67 -1.33 0.61; In 0.08 -0.68 -2.11; O -1.81 -1.47 -1.60; O 1.62 -2.01 -1.63; O -1.93 1.98 1.32; O 0.72 1.13 2.88; O -0.57 -3.14 0.27; O -2.35 1.59 -1.54; O 0.42 3.19 -0.40; O 2.99 -0.88 1.18; O -2.01 -0.66 2.63; O 0.14 1.15 -3.18; O 2.87 1.86 0.58; In 3.24 -0.79 -1.03"}, "cell's_gap_eV": {"r²SCAN": 1.38, "HSE06": 2.44, "DD-PBE0": 3.37, "HISS": 3.37, "HSE06, relaxed": 2.5}, "calculated_static_permittivity_in_the_correction": 13.8, "charges": [{"charge": "+2", "starting_structures": "27, of which 5 went to another place or bonding", "film's_change": {"furthest_move": "Zn by 0.63 Å", "move_over_0.5_Å": "1 Zn"}, "atoms_within_3.5_Å_xyz": "Zn -0.96 2.22 -0.43; In 0.05 -0.73 -2.39; In -1.97 -1.56 0.65; O -1.71 -1.35 -1.50; Zn 1.99 0.77 1.57; O 1.45 -1.83 -1.38; O -1.88 1.92 1.24; O 0.59 3.10 -0.19; O 0.74 1.16 2.87; O -0.64 -3.16 0.30; O -2.33 1.60 -1.58; O -2.03 -0.70 2.59; O 3.03 -0.84 1.23; O 0.17 1.17 -3.20; In 3.23 -0.73 -1.00", "formation_energy_eV": {"r²SCAN": 3.99, "HSE06": 4.02, "DD-PBE0": 4.82, "HISS": 4.9, "HSE06, relaxed": 4.06}, "of_which_the_images'_correction_in_r²SCAN_eV": 0.44, "a_lower_form_one_hop_away": {"hop": "the vacancy moves", "barrier_in_r²SCAN_eV": 0.27, "formation_energy_eV": {"r²SCAN": 2.24, "HSE06": 2.33, "DD-PBE0": 3.13, "HISS": 3.28, "HSE06, relaxed": 2.33}}}, {"charge": "+1", "starting_structures": "4, of which 4 gave electrons to the conduction band", "no_form": "r²SCAN found none here, and the hybrids weren't tried."}, {"charge": "0", "starting_structures": "35", "trapped_electrons": {"of_the_highest_filled_level": "In with 3 O has 19% (and gains 0.79 e), Zn with 3 O has 10% (and gains 0.23 e), Zn with 3 O has 9% (and gains 0.21 e)", "closest_of_those_metals": "In–Zn at 2.79 Å, against 3.36 in the perfect film"}, "film's_change": {"furthest_move": "In by 0.99 Å", "move_over_0.5_Å": "1 In", "bonds_broken": "2 In–O"}, "atoms_within_3.5_Å_xyz": "In -0.75 -0.99 0.70; Zn -0.72 1.67 -0.15; Zn 1.64 0.61 1.32; In 0.04 -0.72 -2.43; O -1.65 -1.34 -1.44; O 1.52 -1.90 -1.56; O -1.92 1.94 1.34; O -2.23 1.56 -1.46; O -0.47 -3.06 0.36; O 0.42 3.10 -0.44; O 0.72 1.18 2.90; O -1.90 -0.74 2.56; O 2.98 -0.87 1.18; In 3.21 -0.74 -1.04; O 0.16 1.16 -3.28; O 2.91 1.86 0.54", "trapped_electrons'_Kohn–Sham_level_eV": {"r²SCAN": -1.07, "HSE06": -1.74, "DD-PBE0": -2.58, "HISS": -2.32, "HSE06, relaxed": -1.67}, "formation_energy_eV": {"r²SCAN": 4.06, "HSE06": 3.79, "DD-PBE0": 3.84, "HISS": 4.19, "HSE06, relaxed": 3.74}, "a_lower_form_one_hop_away": {"hop": "the vacancy moves", "barrier_in_r²SCAN_eV": 2.04, "formation_energy_eV": {"r²SCAN": 3.93, "HSE06": 3.71, "DD-PBE0": 3.78, "HISS": 4.19, "HSE06, relaxed": 3.71}}}], "level_(+2/0)_from_the_conduction_edge_eV": {"r²SCAN": 0.04, "HSE06": -0.12, "DD-PBE0": -0.49, "HISS": -0.36, "HSE06, relaxed": -0.16}, "that_level_with_the_lower_forms_one_hop_away_eV": {"r²SCAN": 0.85, "HSE06": 0.69, "DD-PBE0": 0.33, "HISS": 0.46, "HSE06, relaxed": 0.69}, "stable_charge_at_the_conduction_edge,_before_any_hop": {"r²SCAN": "+2", "HSE06": "0", "DD-PBE0": "0", "HISS": "0", "HSE06, relaxed": "0"}, "those_methods_agree_on_it": false, "repeats": [{"method": "Exact exchange with RPA correlation in our DFT code, on r²SCAN's orbitals, with a screening cutoff of 200 eV and at the same k-point and structures. The program warns of so coarse a mesh, but in one InGaZnO₄ cell a 2×2×2 one moved a level and two barriers by under 0.01 eV (about 1% of a barrier). The gap and the edge are G₀W₀'s, on r²SCAN, with a 2×2×2 mesh and a screening cutoff of 100 eV, and the images' correction is r²SCAN's.", "cell's_gap_eV": 2.82, "level_(+2/0)_from_the_conduction_edge_eV": -0.47}], "notes": ["In HSE06, DD-PBE0, HISS and relaxed HSE06, the other charge is the stable one after that hop."], "note_on_the_runs": "A run of rough relaxations has up to four, with the time of all and the steps of the longest.", "run_times": ["rough r²SCAN relaxations of a search, in our DFT code, 24 runs (153 to 154 atoms): 82 to 1,301 s each on 4 vCPUs (AMD EPYC, Intel Xeon).", "relaxations with a learned potential, and not DFT, 2 runs (153 atoms): 6 to 8 s each on one shared H100.", "r²SCAN relaxation and single point, in our DFT code, 3 runs (153 to 154 atoms): 277 to 509 s each on 8 vCPUs (Intel Xeon).", "single points in HSE06, DD-PBE0, HISS, with the search for lower states, in our DFT code, 2 runs (153 to 154 atoms): 45 to 46 s each on one H100.", "HSE06 relaxation and single point, in our DFT code, 2 runs (153 atoms): 1,255 to 1,338 s each on 16 vCPUs (Intel Xeon).", "single points in HSE06, DD-PBE0, HISS, with the search for lower states, in our DFT code (153 atoms): 712 s on 16 vCPUs (Intel Xeon).", "the molecule O₂ in each method, in our DFT code (2 atoms): 195 s on 8 vCPUs (AMD EPYC).", "r²SCAN force constants by finite differences, in our DFT code (154 atoms): 350 s on 8 vCPUs (Intel Xeon).", "single point with r²SCAN, then GW, in our DFT code (154 atoms): 42 s on one H100.", "single point with r²SCAN, then the RPA, in our DFT code, 2 runs (153 atoms): 77 s each on one H100.", "HSE06 relaxation and single point, in our DFT code (154 atoms): 20 s on one H100.", "single points in r²SCAN, HSE06, DD-PBE0, HISS, with the search for lower states, in our DFT code (154 atoms): 174 s on one H100.", "single points in HSE06, with the search for lower states, in our DFT code (154 atoms): 46 s on one H100."]}